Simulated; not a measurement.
{"formula": "ScPd5Pt6", "space_group": "Immm", "property": "electric field gradients and quadrupole couplings", "method": {"name": "r²SCAN", "program": "our DFT code", "known_error": "These runs use's own PAW data, which differ from the ground state's."}, "notes": ["The gradients are for atoms at rest. Vzz is the tensor's principal value of largest size. A coupling is the size of eQVzz/h, for the isotope's tabulated quadrupole moment Q (Stone, IAEA, INDC(NDS)-0833, 2021). A site's number counts its element's sites in the structure's order.", "Spin–orbit coupling is left out, which can move the gradients at and beside Pt. In our tests it moved some heavy elements' by next to nothing, and Bi's in Bi₂Se₃ by over half."], "caution": "Some of these results are doubtful; see the notes after them.", "structure": {"cell": {"a": 3.912, "b": 7.979, "c": 11.77}, "sites": [["Sc", "2a", 0, 0, 0], ["Pd", "2d", 0.5, 0, 0.5], ["Pd", "4i", 0, 0, 0.3345], ["Pd", "4j", 0.5, 0, 0.165], ["Pt", "4h", 0, 0.2508, 0.5], ["Pt", "8l", 0, 0.2496, 0.1665]], "relaxed_in": "r²SCAN", "starting_structure": "a calculated one from the Alexandria database"}, "values": {"sites": {"Sc": {"Vzz_1e21_V_per_m2": -0.84, "asymmetry": 0.72, "isotope": "45Sc", "quadrupole_coupling_size_MHz": 4.46, "highest_NQR_line_MHz": 0.903}, "Pd1": {"Vzz_1e21_V_per_m2": 3.11, "asymmetry": 0.68, "isotope": "105Pd", "quadrupole_coupling_size_MHz": 49.6, "highest_NQR_line_MHz": 13.8}, "Pd2": {"Vzz_1e21_V_per_m2": 2.57, "asymmetry": 0.43, "isotope": "105Pd", "quadrupole_coupling_size_MHz": 40.9, "highest_NQR_line_MHz": 11.9}, "Pd3": {"Vzz_1e21_V_per_m2": 1.86, "asymmetry": 0.91, "isotope": "105Pd", "quadrupole_coupling_size_MHz": 29.7, "highest_NQR_line_MHz": 7.97}, "Pt1": {"Vzz_1e21_V_per_m2": 2.76, "asymmetry": 0.06, "Vzz_axis": "along a"}, "Pt2": {"Vzz_1e21_V_per_m2": 2.91, "asymmetry": 0.05, "Vzz_axis": "along its bonds to Pd and Sc"}}}, "ground_state": {"method": "r²SCAN", "program": "our DFT code", "energy_above_hull_meV_per_atom": 24, "magnetic_order": "none"}, "notes_on_the_results": {"notes": ["At Pt1, a coarser mesh of k-points changes the gradient by 8%.", "At Pt2, a coarser mesh of k-points changes the gradient by 6%.", "By Löwdin's projections in our DFT code, Pt1's d orbitals hold 9.00 electrons, and dxy + dx²−y² − (dxz + dyz)/2 − dz² is +0.03, with z along the axis of Vzz; Pt2's d orbitals hold 8.99 electrons, and dxy + dx²−y² − (dxz + dyz)/2 − dz² is −0.04, with z along the axis of Vzz. These counts move charge from anions to cations, so they compare only between sites with like neighbours, and to about 0.03 electron. A positive imbalance makes Vzz more positive, but uneven p orbitals, which aren't counted, often outweigh it.", "The gradient at Pd1, Pd2, Pd3, Pt1 and Pt2 is what is left of large parts that cancel. In our repeats of gradients over 0.3 × 10²¹ V/m² that passed our other checks, our DFT code's and VASP's sizes differed by over a quarter at 3 of 36 sites of Pd.", "At Sc, Pd1, Pd2 and Pd3, a coarser mesh of k-points may change the gradient by up to a quarter, or by 0.04 × 10²¹ V/m² where it is small.", "We haven't compared a gradient at Pt1 and Pt2 with measurement, so the known error doesn't cover it.", "Where the asymmetry is near 1, Vzz's sign and axis say little."]}, "run_times": {"this_property": ["Our DFT code, r²SCAN single point with electric field gradients (12 atoms, 1,080 k-points): 39 s on 4 vCPUs (AMD EPYC).", "Our DFT code, r²SCAN single point with electric field gradients on a coarser k-mesh as a check (12 atoms, 540 k-points): 24 s on 4 vCPUs (Intel Xeon).", "Our DFT code, r²SCAN single point (12 atoms, 540 k-points): 35 s on 16 vCPUs (Intel Xeon).", "Together these used 14 vCPU-minutes."]}}